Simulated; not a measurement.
{"formula": "AgAlTeSe", "space_group": "I2_12_12_1", "property": "point defect", "of": {"defect": "Se on Al's site"}, "method": {"name": "r²SCAN+rVV10 supercell at one k-point, searched from several starting structures in PBEsol, corrected for its size, and set against HSE06's band edges", "program": "VASP 6.6.1, with our DFT code for the band edges and the permittivity, and pydefect 0.10.1 for the correction"}, "notes": ["Charges from +3 to −3 were calculated, in a supercell of 48 atoms whose images lie 11.4 Å apart. There, at one mean-value k-point, away from Γ, VASP relaxed 29 defect structures with PBEsol, and then, with r²SCAN+rVV10, the best at each charge that the defect held. A relaxation stops, often at its first step in the second functional, once it is predicted to gain under 4 meV more in the first or 8 meV in the second, and that gain is counted. One that runs out of steps may have up to 50 meV left. The size correction (after Kumagai and Oba) uses a static permittivity of 8.8 to 9.2 by axis.", "Only the nearest neighbours are listed, so longer bonds may be left out.", "The remaining notes are on the crystal's structure and ground state.", "r²SCAN+rVV10 puts Cu's and Ag's filled d levels too high, so such a compound's gap is typically 0.6 to 1.1 eV too narrow, and can close.", "With spin–orbit coupling a gap in r²SCAN+rVV10 is usually too narrow, so it needn't be nearer the real one than the gap without."], "caution": "Some of these results are doubtful; see the notes after them.", "values": {"stable_charges": null, "transition_levels": null, "formation_energy_with_fermi_level_at_valence_band_top_eV": null, "formation_energy_with_fermi_level_in_mid_gap_eV": null}, "structure": {"cell": {"a": 6.078, "b": 6.281, "c": 11.382}, "sites": [["Ag", "4c", 0, 0.25, 0.1107], ["Al", "4c", 0, 0.25, 0.6164], ["Te", "4a", 0.7328, 0, 0.25], ["Se", "4b", 0.25, 0.9593, 0]], "relaxed_in": "r²SCAN+rVV10", "starting_structure": "a calculated one, made by putting other elements into a structure from the Materials Project or the Crystallography Open Database and relaxing it with the learned potential PET-OMat"}, "ground_state": {"method": "r²SCAN+rVV10", "program": "our DFT code", "energy_above_hull_meV_per_atom": 27, "magnetic_order": "none"}, "notes_on_the_results": {"notes": ["The band edges are HSE06's, by our DFT code, 2.1 eV apart. Aligned by the mean electrostatic potential, HSE06's valence-band top lies 0.36 eV below r²SCAN+rVV10's, and its conduction-band bottom 0.14 eV above r²SCAN+rVV10's, whose gap is 1.57 eV with the supercell's settings. These values leave out spin–orbit coupling, which narrows the ground state's gap by 0.14 eV. Unless it is said below, a deep level stays put while those edges move, so its depth changes by that edge's shift.", "The defect's levels aren't settled, since at a charge of −3 the whole cell rearranged. Started from the same rearrangement, the perfect supercell gains nothing that matters in PBEsol, so the rearrangement is the defect's own, and reaches too far for this cell.", "The study goes on without counting those runs of the defect, so none of the numbers below is settled. That leaves no calculated state at a charge of −3, though one there may be stable. It may lie far lower, so any formation energy below may be far too high, and any charge beyond those that were calculated is a guess. As the Fermi level rises through the gap, the defect's charge goes from +1 to 0, then −1, then −2. (+1/0) lies 0.53 eV above the valence-band top and 1.54 eV below the conduction-band bottom. (0/−1) lies 0.98 eV above the valence-band top and 1.09 eV below the conduction-band bottom. (−1/−2) lies 1.92 eV above the valence-band top and 0.15 eV below the conduction-band bottom.", "At a charge of +1, it has 2 Se at 2.63 Å and 2 Te at 2.72 Å, where Al had 2 Se at 2.41 Å and 2 Te at 2.60 Å. At a charge of 0, with one unpaired electron and 62% of the atoms' spin on two Se and one Te, it has 1 Se at 2.64 Å and 2 Te at 2.65 to 2.69 Å, where Al had 2 Se at 2.41 Å and 2 Te at 2.60 Å (of which 1 Se is now 3.47 Å away), and lies 1.3 Å off the site. At a charge of −1, it has 2 Te at 2.67 to 2.70 Å and 1 Se at 2.69 Å, where Al had 2 Se at 2.41 Å and 2 Te at 2.60 Å (of which 1 Se is now 3.41 Å away), and lies 1.1 Å off the site. At a charge of −2, with one unpaired electron and 34% of the atoms' spin on one Se, it has 1 Se at 2.47 Å, 2 Ag at 2.63 to 2.75 Å and 1 Te at 3.10 Å, where Al had 2 Se at 2.41 Å and 2 Te at 2.60 Å (of which 1 Te is now 3.72 Å away and 1 Se is now 3.53 Å away), and lies 1.9 Å off the site, and one Se atom has moved 1.7 Å away from the defect's site.", "Formation energy, not settled: 2.61 eV with the Fermi level in mid-gap (2.13 eV at the valence-band top and 1.42 eV at the conduction-band bottom), under the conditions of growth that favour the defect most, with chemical potentials, counted from the elements at 0 K, of −0.68 eV for Se and −1.47 eV for Al, in equilibrium with elemental Te, solid AgAlTe₂ from the Materials Project, solid Ag₂Te from our own calculations and solid Al₂Se₃ (structure by analogy). Under the conditions that favour it least, it costs 0.61 eV more. These energies put the crystal 27 meV per atom above its competing phases of other formulas, which is within the functional's error, so it is taken as level with them, which narrows the chemical potentials' range or fixes them.", "At a charge of 0 the defect can capture an electron from the conduction-band bottom, which frees 1.09 eV. Its luminescence isn't settled, since its levels aren't, so these numbers are only for information. The atoms then move, by 6.1 amu^½ Å in mass-weighted distance, and give 0.27 eV to phonons, so the emission peaks at 0.82 eV. Of that relaxation, 0.05 eV is the correction for the cell's size, mostly for the ions' polarisation beyond it. The motion and its forces are only those within the cell. By the forces that set off that motion, the phonons' mean energy is 18 meV, and so the Huang–Rhys factor is 15. That makes the band 0.17 eV wide at half its height in the cold, and 0.28 eV at 300 K. The two states' parabolas cross 0.62 eV up, which is the classical barrier to capture without light. Any error in HSE06's gap passes into these energies.", "At a charge of −3 at least one starting structure didn't settle, or rearranged the whole cell, and is left out. That near the conduction-band bottom, and at so high a charge, (−1/−2) may not lie in the gap at all, given the error of the correction for the cell's size.", "These further numbers aren't settled. A state at a charge of −3 isn't counted, since the whole cell rearranged. If it is counted, then by r²SCAN+rVV10's own states, at +1, 0, −1, −2 and −3, (−1/−3) lies 0.34 eV below the conduction-band bottom."], "on_the_method": {"known_error": "This sort of defect wasn't checked systematically, but donors' levels deeper than 0.1 eV were 0.4 eV from measured ones on average, and anion vacancies' 0.6 eV; formation energies were 0.5 eV off for Schottky and Frenkel pairs, nearly all in halides, and a like calculation of neutral oxygen vacancies was 0.8 eV off."}}, "run_times": {"this_property": ["Our DFT code, r²SCAN single point, 2 runs (8 atoms): 12 s (48 k-points) and 19 s (180 k-points) on 4 vCPUs (AMD EPYC).", "Our DFT code, r²SCAN single point with band energies, 2 runs (8 atoms, 48 k-points): 9 s (bands at 4 k-points) and 21 s (bands at 76 k-points) on 4 vCPUs (AMD EPYC).", "Our DFT code, HSE06 single point with band energies (8 atoms, 48 k-points, bands at 2 k-points): 57 s on 16 vCPUs (AMD EPYC).", "Our DFT code, r²SCAN single point with band energies (8 atoms, 5×5×5 k-mesh, bands at 4 k-points): 12 s on 4 vCPUs (AMD EPYC).", "Our DFT code, r²SCAN DFPT Γ-point phonons, permittivity and Born charges with their ground state (8 atoms, 72 k-points, 6×6×6 k-mesh for the density and further k-points of its own for the field's response): 56 s on 16 vCPUs (AMD EPYC).", "pydefect, finite-size charge corrections, 38 runs: 2 to 3 s each on 4 vCPUs (Intel Xeon), summing to 92 s.", "Its runs, timed or not, include those on the perfect crystal, and any on an element, but not those behind its hull of competing phases."]}}